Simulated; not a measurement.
{"formula": "Ca4OCl6", "space_group": "P6_3mc", "property": "relaxed structure and formation energy", "method": {"name": "r²SCAN", "program": "dft", "known_error": "On oxides and halides in our tests, it missed measured formation enthalpies by 0.07 eV per atom and volumes by 1% on average. Its competing phases and elements may have used any of our builds. Put on one zero, their energies agreed within 0.13 meV per atom in nine of ten, but about one magnetic run in fifty ended in another state."}, "notes": ["A learned potential took the relaxation's first steps, and DFT finished it. No distortion of lower symmetry was looked for, except any that an order of spins or orbitals brings, so the crystal may be unstable against one.", "The hull is built from a list of measured and predicted phases of these elements, in the same method. Most of those were relaxed by a learned potential and then loosely by DFT, which in a few left the potential's cell as it was.", "A label such as Ca1 counts that element's sites, in the structure's order.", "The formation energy is relative to fcc Ca, O₂ molecules and Cl₂ molecules.", "Our list of phases has no other structure of this formula, so none was compared.", "The gap of a halide in r²SCAN is typically 25 to 35% too narrow, by our tests."], "values": {"formation_energy_eV_per_atom": -2.849, "energy_above_hull_meV_per_atom": 0, "cohesive_energy_eV_per_atom": 4.57, "band_gap_eV": 6.11, "gap_is_direct": false, "least_direct_gap_eV": 6.14, "density_g_per_cm3": 2.66, "volume_Å3_per_atom": 22.11, "magnetic_order": "none", "dimensions_of_bonding": 3, "is_polar": true, "nearest_neighbours_Å": {"Ca–O": 2.2, "Ca–Cl": 2.8}, "neighbours": {"Ca1": "1 O at 2.20 Å and 9 Cl (3 at 2.81, 3 at 3.09 and 3 at 3.52 Å)", "Ca2": "1 O at 2.24 Å and 7 Cl at 2.80 to 3.15 Å", "O": "4 Ca (1 at 2.20 and 3 at 2.24 Å)", "Cl1": "4 Ca (1 at 2.80, 2 at 2.87 and 1 at 3.09 Å)", "Cl2": "6 Ca at 2.81 to 3.52 Å"}, "shortest_distances_of_other_pairs_Å": {"Ca–Ca": 3.61}, "lowest_mixture_of_other_formulas": [{"formula": "CaCl2", "space_group": "Pbcn", "share_of_atoms": 0.818, "formation_energy_eV_per_atom": -2.74, "structure_is_from": "the Materials Project"}, {"formula": "CaO", "space_group": "Fm-3m", "share_of_atoms": 0.182, "formation_energy_eV_per_atom": -3.219, "structure_is_from": "the Materials Project"}], "energy_above_that_mixture_meV_per_atom": -22}, "structure": {"cell": {"a": 9.055, "c": 6.849}, "sites": [["Ca", "2b", "1/3", "2/3", 0], ["Ca", "6c", 0.1985, 0.8015, 0.4267], ["O", "2b", "1/3", "2/3", 0.3209], ["Cl", "6c", 0.1372, 0.8628, 0.0425], ["Cl", "6c", 0.4635, 0.5365, 0.7178]], "relaxed_in": "r²SCAN", "before_relaxation": {"source": "a calculated one from the Materials Project", "space_group": "P6_3mc", "cell": {"a": 9.066, "c": 6.864}, "sites": [["Ca", "2b", "1/3", "2/3", 0], ["Ca", "6c", 0.1983, 0.8017, 0.4275], ["O", "2b", "1/3", "2/3", 0.3216], ["Cl", "6c", 0.1372, 0.8628, 0.0428], ["Cl", "6c", 0.4636, 0.5364, 0.7182]]}}, "notes_on_the_results": {"notes": ["Through its 1 O and 9 Cl, Ca1 shares faces with 9 Ca, edges with 3 Ca, and corners with 6 Ca. Through its 1 O and 7 Cl, Ca2 shares faces with 5 Ca, edges with 5 Ca, and corners with 6 Ca.", "The relaxed crystal is itself among the listed phases, one from the Materials Project, and the Materials Project or the COD lists a sample in its space group.", "No moments survive from a start with parallel spins.", "The band gap is indirect, from M to Γ. The least direct gap lies at a point near k = (0.5, 0, 0.08). Here k is in the reciprocal axes of the conventional cell."]}, "run_times": {"relaxation_and_ground_state": ["r²SCAN single point, 2 runs (22 atoms): 30 s (96 k-points) and 45 s (36 k-points, spin-polarised) on 4 vCPUs (AMD EPYC).", "r²SCAN relaxation (22 atoms, 36 k-points, 4 steps): 15 s on 16 vCPUs (AMD EPYC).", "r²SCAN single point with band energies, 3 runs (22 atoms, 36 k-points): from 19 s (bands at 39 k-points) to 30 s (bands at 40 k-points) on 16 vCPUs (AMD EPYC), summing to 72 s.", "Together these used 28 vCPU-minutes."]}}